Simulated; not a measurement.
{"formula": "TaWMo", "space_group": "Fmm2", "property": "Bader charges", "method": {"name": "r²SCAN, with Bader's analysis of the density", "program": "our DFT code", "known_error": "In our tests on over 100 crystals, our DFT code's and VASP's mean charges of an element differed by 0.01 e in the median, and by about 0.3 e at most, in perchlorates, where our DFT code's match a calculation with all the electrons."}, "notes": ["A Bader charge is not an oxidation state: in a salt it's usually smaller, and in an alloy it also counts how the atoms share the space.", "Our own script averages the atoms' charges, and gives any maximum of the density on a bond between two like atoms of a non-metal or metalloid to those atoms.", "Electrons between the atoms, as in an electride, count as an atom's unless the density has a maximum there.", "The values leave out spin–orbit coupling."], "caution": "The crystal's structure or ground state is in some doubt; see the notes after the results.", "structure": {"cell": {"a": 3.195, "b": 4.571, "c": 13.476}, "sites": [["Ta", "4a", 0, 0, 0], ["W", "4a", 0, 0, 0.3303], ["Mo", "4a", 0, 0, 0.6688]], "relaxed_in": "r²SCAN", "starting_structure": "a calculated one from the Materials Project"}, "values": {"mean_charges_e": {"Ta": 0.4, "W": -0.28, "Mo": -0.11}, "mean_basin_volumes_Å3": {"Ta": 15.6, "W": 17.4, "Mo": 16.2}}, "ground_state": {"method": "r²SCAN", "program": "our DFT code", "energy_above_hull_meV_per_atom": 83, "magnetic_order": "none"}, "notes_on_the_results": {"notes": ["The remaining notes are on the crystal's structure and ground state.", "Another structure of this formula, one from Alexandria in space group I4mm, lies 76 meV per atom below the crystal."]}, "run_times": {"this_property": ["Our DFT code, r²SCAN single point with Bader charges (3 atoms, 4,608 k-points): 94 s on 4 vCPUs (Intel Xeon)."]}}